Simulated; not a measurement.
{"formula": "V5CrRu6", "space_group": "Cmmm", "property": "plasma frequency and Fermi velocity", "method": {"name": "r²SCAN", "program": "The DFT code and BoltzTraP2 26.3.1", "known_error": "In our tests on 28 metals, its plasma frequencies missed the measured ones by 13% in the median and were mostly too high, most of all in the magnets Fe and FeSn, at 1.7 and 2.6 times the measured."}, "notes": ["BoltzTraP2 interpolated the bands from 10958 irreducible k-points. The sums over the Fermi surface are at 300 K, without spin–orbit coupling. The plasma frequency is Drude's, unscreened. All electrons are taken to have one mean free path λ, which isn't calculated. Correlations that make electrons heavier are left out.", "These are the figures of the magnetic order that is given, and can change much with that order.", "The remaining notes are on the crystal's structure and ground state.", "r²SCAN puts the magnetic metals Cr, Fe and Co too low in energy beside many of their compounds, so one that has been made can seem unstable, most of all where that element is among its competing phases.", "r²SCAN can give a metal moments that are too large, or that the real one lacks, and can choose the wrong order."], "structure": {"cell": {"a": 4.249, "b": 12.683, "c": 5.984}, "sites": [["V", "2a", 0, 0, 0], ["V", "4i", 0, 0.334, 0], ["V", "4j", 0, 0.3387, 0.5], ["Cr", "2d", 0, 0, 0.5], ["Ru", "4l", 0, 0.5, 0.2447], ["Ru", "8n", 0, 0.1704, 0.2495]], "relaxed_in": "r²SCAN", "starting_structure": "a calculated one from the Alexandria database"}, "values": {"plasma_frequency_eV": 4.06, "rms_fermi_velocity_1e5_m_per_s": 3.21, "resistivity_times_mean_free_path_1e-16_ohm_m2": 11.4, "lowest_plasma_frequency_eV": 3.75, "highest_plasma_frequency_eV": 4.34, "resistivity_times_mean_free_path_along_best_axis_1e-16_ohm_m2": 9.77, "resistivity_times_mean_free_path_along_worst_axis_1e-16_ohm_m2": 13.8, "spin_polarisation_of_current_percent": -9}, "ground_state": {"method": "r²SCAN", "program": "dft", "energy_above_hull_meV_per_atom": 27, "magnetic_order": "ferromagnetic"}, "notes_on_the_results": {"notes": ["The plasma frequency is 4.34 eV along a, 4.05 along c and 3.75 along b, with a root mean square of 4.06.", "The resistivity times λ is 9.77 × 10⁻¹⁶ Ω m² along a, 11.4 along c and 13.8 along b, with a harmonic mean of 11.4.", "The mean plasma frequency is 2.74 eV for the majority spin and 2.99 eV for the minority spin, which add in squares. In these sums the two spins have 0.67 and 0.15 states per eV and atom, with root-mean-square velocities of 2.40 and 5.51 × 10⁵ m/s. With one relaxation time, the current's spin polarisation is 9%, in favour of the minority spin."]}, "run_times": {"this_property": ["r²SCAN single point with band energies, 50 runs (12 atoms, 540 k-points, spin-polarised): from 20 s (bands at 302 k-points) to 85 s (bands at 320 k-points) on 16 vCPUs, summing to 31 min.", "BoltzTraP2, band interpolation and Boltzmann transport, 4 runs (12 atoms, 23 bands): from 10 s (99 irreducible k-points) to 20 s (1,495 irreducible k-points) on 4 vCPUs (Intel Xeon), summing to 55 s.", "BoltzTraP2, band interpolation and Boltzmann transport, 2 runs (12 atoms, 23 bands): 66 s (4,048 irreducible k-points) and 9.8 min (10,958 irreducible k-points) on 32 vCPUs (AMD EPYC).", "Together these used 14 vCPU-hours."]}}